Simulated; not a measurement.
{"formula": "HgGeS", "space_group": "P3m1", "property": "Seebeck coefficient against doping and temperature", "of": {"carriers": "electrons"}, "method": {"name": "Boltzmann equation at a constant relaxation time, on r²SCAN's bands with spin–orbit coupling and without rVV10", "program": "The DFT code and BoltzTraP2 26.3.1", "known_error": "In our tests on 18 doped crystals with gaps under 1 eV in r²SCAN, it missed 76 measured coefficients by 24 μV/K in the median, and nine in ten by under 100."}, "notes": ["BoltzTraP2 interpolated the bands from 519 k-points that symmetry leaves distinct, and misses further points near the edges by about 1 meV.", "Each mass is that of one parabolic band with as many electrons and the same conductivity or Seebeck coefficient. Those are of the electrons alone, and count the undoped crystal's own among them.", "The values without an axis are for grains of all orientations side by side.", "While one sign of carrier conducts, the coefficient depends on how the relaxation time changes with energy, and not on its length. The second set of values has scattering in proportion to the density of states, which in doped crystals missed measurements by more, nearly always falling short, and sometimes had the wrong sign.", "Doping only moves the Fermi level in the static crystal's bands, which is crude at 10²¹ per cm³. Phonon drag and polarons are left out, and whether the crystal can be so doped or so heated isn't calculated.", "The remaining notes are on the crystal's structure and ground state.", "Without spin–orbit coupling, a narrow gap in r²SCAN+rVV10 of a compound of Sb, Te, Hg or Tl can be too wide as well as too narrow."], "caution": "Some of these results are doubtful; see the notes after them.", "structure": {"cell": {"a": 3.438, "c": 7.331}, "sites": [["Hg", "1a", 0, 0, 0], ["Ge", "1b", "1/3", "2/3", 0.3986], ["S", "1c", "2/3", "1/3", 0.5833]], "relaxed_in": "r²SCAN+rVV10", "starting_structure": "a calculated one from the Alexandria database"}, "values": {"net_doping_per_cm3": [1e+18, 1e+19, 1e+20, 1e+21], "seebeck_coefficient_microvolt_per_K": {"300 K": [-433, -240, -83, -28], "600 K": [-520, -327, -147, -55], "900 K": [-302, -372, -197, -81]}, "seebeck_coefficient_with_scattering_by_density_of_states_microvolt_per_K": {"300 K": [-383, -195, -54, 8], "600 K": [-471, -276, -102, 10], "900 K": [-414, -321, -138, 0]}, "seebeck_coefficient_by_axis_microvolt_per_K": {"a": {"300 K": [-433, -240, -83, -25], "600 K": [-522, -326, -146, -50], "900 K": [-459, -377, -194, -74]}, "c": {"300 K": [-434, -241, -85, -37], "600 K": [-512, -330, -151, -72], "900 K": [49, -354, -207, -105]}}, "conductivity_over_relaxation_time_1e18_per_ohm_m_s": {"300 K": [0.15, 1.5, 14, 98], "600 K": [0.14, 1.4, 13, 96], "900 K": [0.3, 1.3, 13, 92]}, "conductivity_over_relaxation_time_by_axis_1e18_per_ohm_m_s": {"a": {"300 K": [0.18, 1.8, 17, 110], "600 K": [0.17, 1.7, 16, 110], "900 K": [0.32, 1.6, 15, 100]}, "c": {"300 K": [0.084, 0.83, 8.1, 67], "600 K": [0.082, 0.81, 7.8, 67], "900 K": [0.28, 0.81, 7.6, 67]}}, "undoped_seebeck_coefficient_microvolt_per_K": {"600 K": -242, "900 K": -166}, "undoped_seebeck_coefficient_with_scattering_by_density_of_states_microvolt_per_K": {"600 K": -574, "900 K": -395}, "undoped_seebeck_coefficient_by_axis_microvolt_per_K": {"a": {"600 K": -653, "900 K": -427}, "c": {"600 K": 347, "900 K": 239}}, "undoped_conductivity_over_relaxation_time_1e18_per_ohm_m_s": {"600 K": 0.013, "900 K": 0.25}, "undoped_conductivity_over_relaxation_time_by_axis_1e18_per_ohm_m_s": {"a": {"600 K": 0.012, "900 K": 0.23}, "c": {"600 K": 0.016, "900 K": 0.3}}, "undoped_carriers_of_each_sign_per_cm3": {"600 K": 6.4e+16, "900 K": 1.3e+18}, "fermi_level_above_the_conduction_band_bottom_eV": {"300 K": [-0.06, 0.0, 0.12, 0.46], "600 K": [-0.19, -0.06, 0.1, 0.44], "900 K": [-0.28, -0.15, 0.06, 0.42]}, "conductivity_mass_in_electron_masses": {"300 K": [0.19, 0.19, 0.2, 0.29], "600 K": [0.2, 0.2, 0.21, 0.29], "900 K": [0.22, 0.22, 0.22, 0.31]}, "seebeck_mass_in_electron_masses": {"300 K": [0.62, 0.62, 0.63, 0.92], "600 K": [0.63, 0.63, 0.64, 0.93], "900 K": [0.65, 0.65, 0.67, 0.95]}, "highest_power_factor_over_relaxation_time_1e10_W_per_m_K2_s": {"300 K": 11, "600 K": 29, "900 K": 61}, "doping_at_that_power_factor_per_cm3": {"300 K": 4e+19, "600 K": 1e+21, "900 K": 1e+21}, "seebeck_coefficient_at_that_power_factor_microvolt_per_K": {"300 K": -139, "600 K": -55, "900 K": -81}, "with_a_coefficient_of_at_least_100_microvolt_per_K": {"highest_power_factor_over_relaxation_time_1e10_W_per_m_K2_s": {"600 K": 29, "900 K": 57}, "doping_at_that_power_factor_per_cm3": {"600 K": 1e+20, "900 K": 5e+20}, "seebeck_coefficient_at_that_power_factor_microvolt_per_K": {"600 K": -137, "900 K": -101}}, "gap_of_these_bands_eV": 0.75}, "ground_state": {"method": "r²SCAN+rVV10", "program": "dft", "energy_above_hull_meV_per_atom": 83, "magnetic_order": "none"}, "notes_on_the_results": {"notes": ["The undoped crystal's own electrons and holes change the coefficient by 10 μV/K or more up to 10¹⁹ per cm³ at 900 K, and the second set's often at heavier doping and lower temperature too. Those values hang on the gap, and on giving electrons and holes the same relaxation time. r²SCAN usually makes a gap too narrow. HSE06 gives these bands a gap of 0.94 eV.", "The bands have a gap of 0.75 eV, against a gap of 0.84 eV without spin–orbit coupling.", "Within 0.3 eV of their bottom, the conduction bands have minima at M (3 valleys). Valleys with a barrier of under 15 meV between them count as one.", "The undoped values hang on the gap, and the coefficient above all on the assumption that electrons and holes have the same relaxation time. At 600 K they hold only for a perfect crystal, since a real one's defects can outnumber so few carriers. At 300 K the gap is too wide for the sums to give them.", "The highest power factor is sought among the dopings of 10¹⁷ to 10²¹ per cm³ that give the coefficient the carriers' own sign, and leave the Fermi level within 0.5 eV of the gap. At 600 and 900 K it is still rising at one of those limits. At 600 and 900 K its coefficient is under 100 μV/K in size, so the carriers' own conduction of heat would leave a poor thermoelectric."]}, "run_times": {"this_property": ["r²SCAN single point, 2 runs (3 atoms): 7 s (196 k-points) and 9 s (605 k-points) on 4 vCPUs (AMD EPYC).", "r²SCAN single point with band energies, 3 runs (3 atoms, 405 k-points): from 5 s (bands at 21 k-points) to 13 s (bands at 214 k-points) on 4 vCPUs (AMD EPYC), summing to 25 s.", "r²SCAN+SOC single point with band energies, 2 runs (3 atoms, 243 k-points): 12 s (bands at 26 k-points) and 16 s (bands at 68 k-points) on 4 vCPUs (AMD EPYC).", "r²SCAN+SOC single point with band energies, 2 runs (3 atoms, 243 k-points): 12 s (bands at 208 k-points) and 15 s (bands at 257 k-points) on 16 vCPUs (AMD EPYC).", "BoltzTraP2, band interpolation and Boltzmann transport (3 atoms, 6 bands, 519 irreducible k-points): 41 s on 4 vCPUs (AMD EPYC).", "BoltzTraP2, band interpolation and search for valleys (3 atoms, 6 bands, 519 irreducible k-points): 36 s on 4 vCPUs (AMD EPYC).", "Together these used 17 vCPU-minutes."]}}